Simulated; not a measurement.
{"formula": "TiFe", "space_group": "Pm-3m", "property": "the elastic constants, and the bulk, shear and Young's moduli", "method": {"name": "small strains, starting from the crystal as relaxed in r²SCAN+D3", "program": "our DFT code", "run_in": "r²SCAN+D3", "as_run": ["Our DFT code strained the relaxed crystal, in r²SCAN+D3."], "in_general": "The cell is strained slightly along each independent direction, its atoms are relaxed, and the elastic constants are read from the stresses, in the ground state's own method and magnetic order. The moduli are Hill's means for a dense polycrystal at 0 K. They say how a perfect crystal gives at first, and nothing of when it yields or breaks. Our DFT code, VASP or ABINIT gives the forces and stresses, and our own scripts fit the constants to them. Outside our DFT code they also relax the atoms, and they correct VASP's stress for its cutoff."}, "notes": ["Our DFT code strained the relaxed crystal, in r²SCAN+D3."], "structure": {"cell": {"a": 2.923}, "sites": [["Ti", "1a", 0, 0, 0], ["Fe", "1b", 0.5, 0.5, 0.5]], "relaxed_in": "r²SCAN+D3", "starting_structure": "a measured one from the Crystallography Open Database"}, "values": {"bulk_modulus_in_GPa": 213, "shear_modulus_in_GPa": 121, "Young's_modulus_in_GPa": 305}, "notes_on_the_results": {"notes": ["Elastic constants in GPa (atoms relaxed under strains of about 2%): C₁₁ = 439, C₁₂ = 101, C₄₄ = 96.3.", "A polycrystal, by Hill's mean: bulk modulus 213 GPa, shear modulus 121 GPa, Young's modulus 305 GPa, Poisson's ratio 0.26."]}, "run_times": {"this_calculation": ["Our DFT code, r²SCAN+D3 relaxation in a fixed cell for the elastic constants, 2 runs (2 atoms, 28×28×28 k-mesh, 1 step): 11 to 22 s each on 16 vCPUs."]}}